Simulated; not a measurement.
{"title": "H* + H* → H₂(g), at two bonded surface atoms (Ga–H and As–H) on GaAs(110)", "sort": "recombinative desorption", "process": "epitaxy on GaAs from the vapour, or its doping, pretreatment or contamination", "equation": "H* + H* → H₂(g)", "surface": "GaAs(110): unreconstructed, and the face of cleavage rather than the usual one of growth. It is clean but for the reacting site. The site is two bonded surface atoms (Ga and As), which each bear H. In the equation, * marks a group on the surface.", "series": [{"series": "recombinative desorption, as the reaction changes (crystal: GaAs; face: (110); cover of the other sites: none; site: two bonded surface atoms)", "what_changes": "the reaction", "here": "H* + H* → H₂(g), at two bonded surface atoms (Ga–H and As–H)"}, {"series": "recombinative desorption, as the crystal changes (reaction: H* + H* → H₂(g); face: (110); cover of the other sites: none; site: two bonded surface atoms)", "what_changes": "the crystal", "here": "GaAs, at two bonded surface atoms (Ga–H and As–H)"}, {"series": "recombinative desorption, as the face changes (reaction: H* + H* → H₂(g); crystal: GaAs; cover of the other sites: none)", "what_changes": "the face", "here": "(110), at two bonded surface atoms (Ga–H and As–H)"}, {"series": "recombinative desorption, as the site changes (reaction: H* + H* → H₂(g); crystal: GaAs; face: (110); cover of the other sites: none)", "what_changes": "the site", "here": "at two bonded surface atoms (Ga–H and As–H)"}, {"series": "recombinative desorption, as the site's atoms change (reaction: H* + H* → H₂(g); crystal: GaAs; face: (110); cover of the other sites: none; site: two bonded surface atoms)", "what_changes": "the site's atoms", "here": "at two bonded surface atoms (Ga–H and As–H)"}, {"series": "recombinative desorption, as the strain changes (reaction: H* + H* → H₂(g); crystal: GaAs; face: (110); cover of the other sites: none; at two bonded surface atoms (Ga–H and As–H))", "what_changes": "the strain", "here": "none"}], "method": {"slab": "The slab has 5 atomic layers, and was built at the bulk's r²SCAN+rVV10 lattice constants. Its lowest layer is held, as is the underside's ending of H. The top's reconstruction and cover were chosen, and weren't tested against others. For this record DFT relaxed all but the 24 held atoms of the slab's 74 (Ga₃₀As₃₀H₁₄), in a periodic cell of 11.98 by 11.30 Å at 90° (1.35 nm²) that is 25 Å high.", "dft": "Plane-wave PAW DFT in our DFT code, with a cutoff of 510 eV (around which the plane waves fade out), a 2×2 mesh of k-points shifted from Γ by 0.5 and 0.5 of a step, Gaussian smearing of 0.02 eV and a dipole correction. Each gas is one molecule in a box, at the same cutoff. Structures were converged on r²SCAN+rVV10's own forces, to 0.03 eV/Å unless a doubt says otherwise, by our optimiser, in which a learned potential only chooses the next point. Each energy is then a single point with a search for lower electronic states, magnetic ones included. The values in HSE06-D3(BJ), rev-vdW-DF2, RPBE and ωB97M-V are such single points on r²SCAN+rVV10's structures, and not those methods' own minima or saddles. RPBE has no dispersion term, so can put a state that dispersion binds, as it does a large adsorbed molecule, far too high.", "search": "Paths were searched with the potential PET-MAD (PET-MAD-S 1.6, learned from r²SCAN without spin), with D3(BJ) added. From 1 choice of reacting atoms it relaxed 95 poses with the bonds half made, tried to climb from 1 of them to saddles, and drove the bonds from 10 other starts, and found 11 paths, repeats included. One of the lowest paths was then tried in DFT. Each saddle has a negative curvature in DFT, and was followed down on both sides. A lower path, or another reaction altogether, may exist.", "zero_point_terms": "They are harmonic, from the vibrations of 8 atoms at and around the reacting bonds, with all the others held. Each is for r²SCAN+rVV10's own states, and needn't suit a method whose value is between others.", "warnings": "The optimiser's points go through the program's interface for dynamics, which can warn of a trajectory's energy whenever the search jumps to an unrelated structure. A real change of electronic state at a given structure shows against its single point, and is then listed as a doubt."}, "known_errors": ["This sort of step missed our check against measurements. Against 6 measured barriers to the desorption of H₂ from Si, Ge and diamond, and of HCl and HBr from Ge, with zero-point terms added and the lowest of our mechanisms for each, r²SCAN+rVV10 was off by 0.33 eV on average (15% of their mean size), and too high in 4. On the same structures the error was 0.34 eV (15%) in HSE06-D3(BJ), 0.43 eV (19%) in rev-vdW-DF2, 0.49 eV (21%) in RPBE. Of 8 differences over 0.3 eV between those cases, r²SCAN+rVV10 had the right sign in 8, and was off by 0.63 eV (39%) on average. Most of the references rest on desorption peaks with an assumed prefactor, and are uncertain by about 15%. The largest misses, on diamond, are each for one mechanism. ", "In 94 random steps of this kind, a second search with two to four times the tries found a path more than 0.1 eV lower, or one with no barrier, in 6, where barriers averaged 1.0 eV. Six slower ones hadn't ended, and neither search can find a mechanism that wasn't among its routes.", "On our structures, mostly of non-metals, VASP's single points repeated 133 of r²SCAN+rVV10's barriers to 0.008 eV on average (1% of their mean size), and 159 reaction energies to 0.012 eV (1%). A finer k-mesh moved such values by under 0.01 eV on average (under 1%), and by 0.17 eV at most.", "Energies are electronic ones, extrapolated to no smearing, with no zero-point, thermal or entropy terms and no spin–orbit coupling. They hold for this slab and coverage, and the slab's size wasn't varied for this case."], "doubts": ["Some of these results are doubtful; see the notes after them."], "reacting_bonds": {"site_and_mechanism": "the two groups join and leave", "bonds_to_form": ["H73–H74"], "bonds_to_break": ["Ga5–H73", "As2–H74"]}, "outcome": "One saddle was found on the path.", "values": [{"quantity": "barrier", "definition": "The energy of the saddle less that of the surface before the step. The path itself starts 0.55 eV above the latter, and no barrier between those two was calculated.", "eV": {"r²SCAN+rVV10": 1.38, "HSE06-D3(BJ)": 1.45, "rev-vdW-DF2": 1.28, "RPBE": 1.28, "ωB97M-V": 1.64}, "agreement": "The slab's 4 methods with dispersion span 0.36 eV, or 26% of r²SCAN+rVV10's value.", "zero_point_term_to_add_eV": {"r²SCAN+rVV10": -0.08}}, {"quantity": "reverse barrier", "definition": "The energy of the saddle less that of the path's end.", "eV": {"r²SCAN+rVV10": 1.29, "HSE06-D3(BJ)": 1.34, "rev-vdW-DF2": 1.33, "RPBE": 1.37, "ωB97M-V": 1.52}, "agreement": "The slab's 4 methods with dispersion span 0.23 eV, or 18% of r²SCAN+rVV10's value.", "zero_point_term_to_add_eV": {"r²SCAN+rVV10": -0.02}}, {"quantity": "reaction energy", "definition": "The energy of the products apart less that of the surface before the step. It's negative where the step releases energy. The surface after is the lowest of 2 relaxed forms.", "eV": {"r²SCAN+rVV10": 0.17, "HSE06-D3(BJ)": 0.22, "rev-vdW-DF2": 0.0, "RPBE": -0.18, "ωB97M-V": 0.23}, "agreement": "The slab's 4 methods with dispersion span 0.23 eV, or 135% of r²SCAN+rVV10's value. RPBE, without dispersion, has the opposite sign to r²SCAN+rVV10.", "zero_point_term_to_add_eV": {"r²SCAN+rVV10": -0.12}}, {"quantity": "reaction energy before anything leaves", "definition": "The energy of the path's end less that of the surface before the step.", "eV": {"r²SCAN+rVV10": 0.09, "HSE06-D3(BJ)": 0.11, "rev-vdW-DF2": -0.05, "RPBE": -0.1, "ωB97M-V": 0.12}, "agreement": "The slab's 4 methods with dispersion disagree on the sign, and span 0.17 eV. RPBE, without dispersion, has the opposite sign to r²SCAN+rVV10.", "zero_point_term_to_add_eV": {"r²SCAN+rVV10": -0.06}}, {"quantity": "desorption energy of what leaves", "definition": "The energy of the products apart less that of the path's end. It includes the surface's relaxation afterwards, and no barrier to it was searched for.", "eV": {"r²SCAN+rVV10": 0.08, "HSE06-D3(BJ)": 0.11, "rev-vdW-DF2": 0.05, "RPBE": -0.08, "ωB97M-V": 0.11}, "agreement": "The slab's 4 methods with dispersion agree on the sign, and span 0.06 eV. RPBE, without dispersion, has the opposite sign to r²SCAN+rVV10.", "zero_point_term_to_add_eV": {"r²SCAN+rVV10": -0.06}}], "rate_constants": {"about": "log₁₀ of rates in s⁻¹ over one saddle at one site, by harmonic transition-state theory. Each takes its method's energies, and r²SCAN+rVV10's quantum vibrations of the atoms that the zero-point terms cover, with those under 50 cm⁻¹ raised to that. The spread is that of the methods with dispersion. It isn't the whole error, since tunnelling, other paths, anharmonic motion and the other atoms' entropy are left out. None is given where a barrier is too low for the theory, or from a molecule that the method binds by under 3kT. They haven't been checked against measurements, and aren't rates of growth or etching.", "tables": [{"of": "From the surface before the step over the saddle.", "rates": [{"celsius": 400, "log10_per_second": {"r²SCAN+rVV10": 3.3, "HSE06-D3(BJ)": 2.8, "rev-vdW-DF2": 4.0, "RPBE": 4.1, "ωB97M-V": 1.3}, "spread_in_decades": 2.7}, {"celsius": 550, "log10_per_second": {"r²SCAN+rVV10": 5.1, "HSE06-D3(BJ)": 4.7, "rev-vdW-DF2": 5.7, "RPBE": 5.7, "ωB97M-V": 3.5}, "spread_in_decades": 2.2}, {"celsius": 700, "log10_per_second": {"r²SCAN+rVV10": 6.4, "HSE06-D3(BJ)": 6.0, "rev-vdW-DF2": 6.9, "RPBE": 6.9, "ωB97M-V": 5.0}, "spread_in_decades": 1.9}]}]}, "states": {"about": "All of these are r²SCAN+rVV10's, unless a key names another method. An atom's number is its place in the cell, and a bonded neighbour is any atom within about 1.3 times the sum of the covalent radii, which at a saddle can be a mere contact. Energies count from the surface before the step, with any arriving gas far away. An imaginary wavenumber is from DFT's curvature along a direction that the optimiser's model gave, so its size is a lower limit. Stiff vibrations are the harmonic ones above 1300 cm⁻¹, of the atoms around the reacting bonds alone. A slab's gap and edges are those of the whole thin slab at its k-points, surface states and underside included, so they aren't the material's own. Those points omit Γ, so they can overstate even the slab's gap, and serve only to compare states. Where a molecule has no bound empty level, its LUMO is a state of its box. The dipole is the whole cell's, and is positive where its positive end is on top.", "in_order": [{"state": "the surface before the step", "is": "a minimum", "energy_eV": 0.0, "lengths_Å": {"H73–H74": 3.87, "Ga5–H73": 1.55, "As2–H74": 1.51}, "stiff_vibrations_per_cm": [1945, 2187], "bonded_neighbours_Å": {"As2": "H74 1.51, Ga4 2.43, Ga14 2.46, Ga5 2.54", "Ga5": "H73 1.55, As3 2.44, As17 2.46, As2 2.54", "H73": "Ga5 1.55", "H74": "As2 1.51"}, "bader_charges_e": {"As2": -0.3, "Ga5": 0.86, "H73": -0.35, "H74": -0.21}, "gap_eV": {"r²SCAN+rVV10": 1.81, "HSE06-D3(BJ)": 2.2}, "band_edges_from_the_vacuum_eV": {"r²SCAN+rVV10": {"highest_filled": -5.46, "lowest_empty": -3.65}, "HSE06-D3(BJ)": {"highest_filled": -5.64, "lowest_empty": -3.44}}, "dipole_e_Å": -0.1}, {"state": "the path's start", "is": "a minimum", "energy_eV": 0.55, "lengths_Å": {"H73–H74": 2.76, "Ga5–H73": 1.55, "As2–H74": 1.56}, "other_bonds_since_the_reactants": "Ga5–H74 formed"}, {"state": "the saddle", "is": "a saddle", "energy_eV": 1.38, "lengths_Å": {"H73–H74": 1.17, "Ga5–H73": 1.67, "As2–H74": 1.82}, "angles_deg": {"Ga5–H73–H74": 74, "As2–H74–H73": 166}, "imaginary_wavenumber_per_cm": 1093, "stiff_vibrations_per_cm": [1351, 1620], "bonded_neighbours_Å": {"As2": "H74 1.82, Ga4 2.41, Ga14 2.47, Ga5 2.81", "Ga5": "H73 1.67, H74 1.76, As17 2.39, As3 2.39, As2 2.81", "H73": "Ga5 1.67", "H74": "Ga5 1.76, As2 1.82"}, "bader_charges_e": {"As2": -0.55, "Ga5": 0.8, "H73": -0.3, "H74": -0.01}, "gap_eV": {"r²SCAN+rVV10": 1.82, "HSE06-D3(BJ)": 2.21}, "dipole_e_Å": -0.12}, {"state": "the path's end", "is": "a minimum", "energy_eV": 0.09, "lengths_Å": {"H73–H74": 0.75, "Ga5–H73": 2.68, "As2–H74": 3.44}, "stiff_vibrations_per_cm": [4310], "bonded_neighbours_Å": {"As2": "Ga4 2.42, Ga5 2.42, Ga14 2.47", "Ga5": "As17 2.41, As3 2.42, As2 2.42", "H73": "H74 0.75", "H74": "H73 0.75"}, "bader_charges_e": {"As2": -0.64, "Ga5": 0.7, "H73": 0.01, "H74": -0.01}, "gap_eV": {"r²SCAN+rVV10": 1.75, "HSE06-D3(BJ)": 2.14}, "dipole_e_Å": -0.07}, {"state": "the surface after the step", "is": "a minimum", "bonded_neighbours_Å": {"As2": "Ga5 2.42, Ga4 2.42, Ga14 2.47", "Ga5": "As17 2.41, As2 2.42, As3 2.42"}, "bader_charges_e": {"As2": -0.63, "Ga5": 0.68}, "gap_eV": {"r²SCAN+rVV10": 1.73, "HSE06-D3(BJ)": 2.12}, "band_edges_from_the_vacuum_eV": {"r²SCAN+rVV10": {"highest_filled": -5.48, "lowest_empty": -3.75}, "HSE06-D3(BJ)": {"highest_filled": -5.66, "lowest_empty": -3.54}}, "dipole_e_Å": -0.12}, {"state": "the leaving gas", "is": "a molecule of H₂", "lengths_Å": {"H73–H74": 0.74}, "stiff_vibrations_per_cm": [4433], "bonded_neighbours_Å": {"H73": "H74 0.74", "H74": "H73 0.74"}, "bader_charges_e": {"H73": 0.0, "H74": 0.0}, "homo_lumo_gap_eV": {"r²SCAN+rVV10": 10.91, "HSE06-D3(BJ)": 11.49}}]}, "structures": {"about": "Positions in Å of the reacting groups and the atoms that hold them, with the vacuum along +z. The slab is periodic in its plane, so two bonded atoms may be printed a cell apart. The minima and saddles are r²SCAN+rVV10's.", "the path's start": "As2 3.93 1.21 15.40; As3 7.99 1.15 15.51; Ga4 1.87 2.33 14.81; Ga5 6.40 2.95 15.31; Ga14 3.95 -0.09 13.30; As17 6.04 4.18 13.23; H73 5.95 3.73 16.57; H74 4.66 2.31 14.59", "the saddle": "As2 3.93 1.11 15.52; As3 8.00 1.10 15.51; Ga4 1.95 2.31 14.84; Ga5 6.23 2.63 15.00; Ga14 4.03 -0.01 13.32; As17 5.98 4.17 13.19; H73 5.63 3.39 16.36; H74 4.83 2.59 16.06", "the path's end": "As2 3.99 1.15 15.49; As3 7.99 1.15 15.49; Ga4 2.00 2.34 14.82; Ga5 5.99 2.36 14.84; Ga14 3.99 -0.05 13.34; As17 5.99 4.17 13.25; H73 6.28 4.10 16.86; H74 5.66 3.72 17.05"}, "notes_on_the_results": {"doubts": ["The path's start lies 0.55 eV above the surface before the step. No path up to it was converged, so a higher saddle may lie there."]}, "run_times": ["relaxations with the learned potential PET-MAD and D3(BJ) (74 atoms): 32 s on 8 vCPUs (AMD EPYC).", "search for the step's paths with the learned potential PET-MAD and D3(BJ) (74 atoms): 388 s on 16 vCPUs (Intel Xeon).", "r²SCAN+rVV10 relaxation in our DFT code, with the learned potential PET-MAD choosing the steps, 3 runs (72 to 74 atoms): 54 to 78 s each on 16 vCPUs (AMD EPYC).", "r²SCAN+rVV10 single point in our DFT code, with a search for lower electronic states, 7 runs (72 to 74 atoms): 101 to 279 s each on 16 vCPUs (AMD EPYC, Intel Xeon 6975P-C).", "r²SCAN+rVV10 search for saddles and their ends in our DFT code, with the learned potential PET-MAD choosing the steps (74 atoms): 1,011 s on 16 vCPUs (AMD EPYC).", "r²SCAN+rVV10 relaxation of a molecule in our DFT code, with the learned potential PET-MAD choosing the steps (2 atoms): 20 s on 8 vCPUs (AMD EPYC).", "r²SCAN+rVV10 single point of a molecule in our DFT code, with a search for lower electronic states (2 atoms): 60 s on 8 vCPUs (Intel Xeon).", "rev-vdW-DF2 single point of a molecule in our DFT code, with a search for lower electronic states (2 atoms): 16 s on 8 vCPUs (AMD EPYC).", "RPBE single point of a molecule in our DFT code, with a search for lower electronic states (2 atoms): 9 s on 8 vCPUs (AMD EPYC).", "HSE06-D3(BJ) single point of a molecule in our DFT code, with a search for lower electronic states (2 atoms): 13 s on 8 vCPUs (AMD EPYC).", "ωB97M-V single point of a molecule in our DFT code, with a search for lower electronic states (2 atoms): 40 s on 8 vCPUs (AMD EPYC).", "rev-vdW-DF2 single point in our DFT code, with a search for lower electronic states (74 atoms): 57 s on 16 vCPUs (AMD EPYC).", "RPBE single point in our DFT code, with a search for lower electronic states (74 atoms): 59 s on 16 vCPUs (AMD EPYC).", "HSE06-D3(BJ) single point in our DFT code, with a search for lower electronic states (74 atoms): 26 s on one H200.", "ωB97M-V single point in our DFT code, with a search for lower electronic states (74 atoms): 54 s on one H100.", "rev-vdW-DF2 single points on 3 structures in our DFT code, with a search for lower electronic states (74 atoms): 604 s on 16 vCPUs (Intel Xeon).", "RPBE single points on 3 structures in our DFT code, with a search for lower electronic states (74 atoms): 356 s on 16 vCPUs (AMD EPYC).", "HSE06-D3(BJ) single points on 3 structures in our DFT code, with a search for lower electronic states (74 atoms): 98 s on one H100.", "ωB97M-V single points on 3 structures in our DFT code, with a search for lower electronic states (74 atoms): 163 s on one H100.", "r²SCAN+rVV10 force constants by finite differences in our DFT code, 4 runs (72 to 74 atoms): 433 to 1,091 s each on 16 vCPUs (AMD EPYC).", "r²SCAN+rVV10 force constants by finite differences in our DFT code (2 atoms): 32 s on 8 vCPUs (AMD EPYC)."]}